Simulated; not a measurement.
{"series": "The ions of ScI₃₋ₙ(OH)ₙ, in the gas", "what_changes": "the number of I ligands that OH replaces, n", "about": "These values are gathered from the members' own records, and the series may have further members that aren't given here. A pair of members is compared in the methods that have both. The methods disagree on it if two put it in opposite orders, each by more than any stated margin, and it's otherwise too close to tell if one is within that margin. Signs are counted likewise. A percentage is null where the mean size is within the margin. Agreement between methods doesn't show that they're right.", "quantities": [{"quantity": "the vertical ionisation energy, in eV", "methods_and_checks": ["Single points in PySCF, in a triple-zeta basis with diffuse functions (quadruple zeta for CCSD(T)), on ωB97X-D3(BJ) structures, with a shared spin–orbit shift and, unless the value is vertical, zero-point energy. A member may never have been made. The check that follows covers only the members that are marked as within it. On 24 measured vertical ionisation energies of transition metals' compounds (d⁰ and d¹⁰ halides and oxides, metallocenes and two carbonyls), ωB97M-V is off by a mean of 0.22 eV (2.3%), which passes the limit of 5% that was set beforehand, as do its trends."], "members": [{"member": "ScI2(OH)", "ωB97M-V": 9.45, "PBE0-D3(BJ)": 9.11, "r²SCAN-D4": 8.97, "B2GP-PLYP-D3(BJ)": 9.3, "CCSD(T)": 9.46}, {"member": "Sc(OH)3", "ωB97M-V": 10.77, "PBE0-D3(BJ)": 10.24, "r²SCAN-D4": 9.85, "B2GP-PLYP-D3(BJ)": 10.65, "CCSD(T)": 10.91}], "agreement": {"margin": 0.05, "all methods": {"on_each_member's_sign": {"agree": 2, "disagree": 0}, "on_each_pair's_order": {"agree": 1, "disagree": 0}}, "PBE0-D3(BJ) against ωB97M-V": {"on_each_member's_sign": {"agree": 2, "disagree": 0}, "on_each_pair's_order": {"agree": 1, "disagree": 0}, "mean_difference": -0.435, "mean_absolute_difference_as_percent_of_the_mean_size": 4.3, "mean_absolute_difference_in_changes_between_members_as_percent_of_their_mean_size": 14.4}, "r²SCAN-D4 against ωB97M-V": {"on_each_member's_sign": {"agree": 2, "disagree": 0}, "on_each_pair's_order": {"agree": 1, "disagree": 0}, "mean_difference": -0.7, "mean_absolute_difference_as_percent_of_the_mean_size": 6.9, "mean_absolute_difference_in_changes_between_members_as_percent_of_their_mean_size": 33.3}, "B2GP-PLYP-D3(BJ) against ωB97M-V": {"on_each_member's_sign": {"agree": 2, "disagree": 0}, "on_each_pair's_order": {"agree": 1, "disagree": 0}, "mean_difference": -0.135, "mean_absolute_difference_as_percent_of_the_mean_size": 1.3, "mean_absolute_difference_in_changes_between_members_as_percent_of_their_mean_size": 2.3}, "CCSD(T) against ωB97M-V": {"on_each_member's_sign": {"agree": 2, "disagree": 0}, "on_each_pair's_order": {"agree": 1, "disagree": 0}, "mean_difference": 0.075, "mean_absolute_difference_as_percent_of_the_mean_size": 0.7, "mean_absolute_difference_in_changes_between_members_as_percent_of_their_mean_size": 9.8}}}, {"quantity": "the adiabatic ionisation energy, in eV", "methods_and_checks": ["Single points in PySCF, in a triple-zeta basis with diffuse functions (quadruple zeta for CCSD(T)), on ωB97X-D3(BJ) structures, with a shared spin–orbit shift and, unless the value is vertical, zero-point energy. A member may never have been made. Each ion has the lowest form that any start reached. Other isomers weren't searched for, and may lie lower. The check that follows covers only the members that are marked as within it. On 23 measured adiabatic ionisation energies of transition metals' compounds (small oxides, carbonyls, Cp compounds and three monofluorides), ωB97M-V is off by a mean of 0.22 eV (2.9%), which passes the limit of 5% that was set beforehand, as do its trends."], "members": [{"member": "ScI2(OH)", "note": "ScI2(OH)⁺ has 1 new I–I contact at a bonding distance (3.20 Å). So this value isn't comparable with an intact ion's.", "ωB97M-V": 8.92, "PBE0-D3(BJ)": 8.76, "r²SCAN-D4": 8.75, "B2GP-PLYP-D3(BJ)": 8.88, "CCSD(T)": 9.03}, {"member": "Sc(OH)3", "ωB97M-V": 10.09, "PBE0-D3(BJ)": 9.85, "r²SCAN-D4": 9.66, "B2GP-PLYP-D3(BJ)": 10.19, "CCSD(T)": 10.29}], "agreement": {"margin": 0.05, "all methods": {"on_each_member's_sign": {"agree": 2, "disagree": 0}, "on_each_pair's_order": {"agree": 1, "disagree": 0}}, "PBE0-D3(BJ) against ωB97M-V": {"on_each_member's_sign": {"agree": 2, "disagree": 0}, "on_each_pair's_order": {"agree": 1, "disagree": 0}, "mean_difference": -0.2, "mean_absolute_difference_as_percent_of_the_mean_size": 2.1, "mean_absolute_difference_in_changes_between_members_as_percent_of_their_mean_size": 6.8}, "r²SCAN-D4 against ωB97M-V": {"on_each_member's_sign": {"agree": 2, "disagree": 0}, "on_each_pair's_order": {"agree": 1, "disagree": 0}, "mean_difference": -0.3, "mean_absolute_difference_as_percent_of_the_mean_size": 3.2, "mean_absolute_difference_in_changes_between_members_as_percent_of_their_mean_size": 22.2}, "B2GP-PLYP-D3(BJ) against ωB97M-V": {"on_each_member's_sign": {"agree": 2, "disagree": 0}, "on_each_pair's_order": {"agree": 1, "disagree": 0}, "mean_difference": 0.03, "mean_absolute_difference_as_percent_of_the_mean_size": 0.7, "mean_absolute_difference_in_changes_between_members_as_percent_of_their_mean_size": 12.0}, "CCSD(T) against ωB97M-V": {"on_each_member's_sign": {"agree": 2, "disagree": 0}, "on_each_pair's_order": {"agree": 1, "disagree": 0}, "mean_difference": 0.155, "mean_absolute_difference_as_percent_of_the_mean_size": 1.6, "mean_absolute_difference_in_changes_between_members_as_percent_of_their_mean_size": 7.7}}}, {"quantity": "the adiabatic electron affinity, in eV", "methods_and_checks": ["Single points in PySCF, in a triple-zeta basis with diffuse functions (quadruple zeta for CCSD(T)), on ωB97X-D3(BJ) structures, with a shared spin–orbit shift and, unless the value is vertical, zero-point energy. A member may never have been made. Each ion has the lowest form that any start reached. Other isomers weren't searched for, and may lie lower. The check that follows covers only the members that are marked as within it. On 36 measured adiabatic electron affinities of transition metals' compounds (mostly oxides and carbonyls, with only two halides), ωB97M-V is off by a mean of 0.20 eV (9.8%), which passes the limit of 12% that was set beforehand, as do its trends."], "members": [{"member": "ScI2(OH)", "ωB97M-V": 1.66, "PBE0-D3(BJ)": 1.58, "r²SCAN-D4": 1.57, "B2GP-PLYP-D3(BJ)": 1.46, "CCSD(T)": 1.48}, {"member": "Sc(OH)3", "ωB97M-V": 0.13, "PBE0-D3(BJ)": 0.31, "r²SCAN-D4": 0.35, "B2GP-PLYP-D3(BJ)": 0.2, "CCSD(T)": 0.2}], "agreement": {"margin": 0.05, "all methods": {"on_each_member's_sign": {"agree": 2, "disagree": 0}, "on_each_pair's_order": {"agree": 1, "disagree": 0}}, "PBE0-D3(BJ) against ωB97M-V": {"on_each_member's_sign": {"agree": 2, "disagree": 0}, "on_each_pair's_order": {"agree": 1, "disagree": 0}, "mean_difference": 0.05, "mean_absolute_difference_as_percent_of_the_mean_size": 14.5, "mean_absolute_difference_in_changes_between_members_as_percent_of_their_mean_size": 17.0}, "r²SCAN-D4 against ωB97M-V": {"on_each_member's_sign": {"agree": 2, "disagree": 0}, "on_each_pair's_order": {"agree": 1, "disagree": 0}, "mean_difference": 0.065, "mean_absolute_difference_as_percent_of_the_mean_size": 17.3, "mean_absolute_difference_in_changes_between_members_as_percent_of_their_mean_size": 20.3}, "B2GP-PLYP-D3(BJ) against ωB97M-V": {"on_each_member's_sign": {"agree": 2, "disagree": 0}, "on_each_pair's_order": {"agree": 1, "disagree": 0}, "mean_difference": -0.065, "mean_absolute_difference_as_percent_of_the_mean_size": 15.1, "mean_absolute_difference_in_changes_between_members_as_percent_of_their_mean_size": 17.6}, "CCSD(T) against ωB97M-V": {"on_each_member's_sign": {"agree": 2, "disagree": 0}, "on_each_pair's_order": {"agree": 1, "disagree": 0}, "mean_difference": -0.055, "mean_absolute_difference_as_percent_of_the_mean_size": 14.0, "mean_absolute_difference_in_changes_between_members_as_percent_of_their_mean_size": 16.3}}}, {"quantity": "the peak of the total cross section for ionisation by electrons, in Å²", "methods_and_checks": ["The binary-encounter-Bethe (BEB) model, on PySCF's Hartree–Fock orbitals with its threshold moved to DFT's ionisation energy, or on G₀W₀'s levels from ωB97X-D3(BJ). Both have core potentials beyond Ne. On 1 measured peak cross section of a transition metal's compound, BEB on Hartree–Fock's levels is off by 0.30 Å² (2.0%), but that is too few to judge."], "members": [{"member": "ScI2(OH)", "BEB on Hartree–Fock's levels": 15.5, "BEB on G₀W₀'s levels": 16.9}, {"member": "Sc(OH)3", "BEB on Hartree–Fock's levels": 8.78, "BEB on G₀W₀'s levels": 10.2}], "agreement": {"BEB on G₀W₀'s levels against BEB on Hartree–Fock's levels": {"on_each_member's_sign": {"agree": 2, "disagree": 0}, "on_each_pair's_order": {"agree": 1, "disagree": 0}, "mean_difference": 1.41, "mean_absolute_difference_as_percent_of_the_mean_size": 11.6, "mean_absolute_difference_in_changes_between_members_as_percent_of_their_mean_size": 0.3}}}, {"quantity": "the mean static electronic polarisability, in Å³", "methods_and_checks": ["ωB97M-V without its VV10 term, in PySCF, with all electrons in x2c-TZVPPall and diffuse functions. The polarisability is the electronic part alone, from the dipole in small static fields. The check that follows covers only the members that are marked as within it. On 16 measured polarisabilities (of hydrides, halides, three metallocenes and OsO4), ωB97M-V is off by a mean of 0.31 Å³ (3.6%), which passes the limit of 6% that was set beforehand, as do its trends."], "members": [{"member": "ScI2(OH)", "ωB97M-V": 16.4}, {"member": "Sc(OH)3", "ωB97M-V": 6.79}]}]}